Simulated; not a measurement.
{"property": "core-level binding energies and their shifts (XPS)", "surface": "bare C54-TiSi₂(001)", "species": "H2O2 (hydrogen peroxide), after a reaction on the surface. It is split into OH (bonded to the surface's Ti) and OH (bonded to the surface's Si and Ti). Within the adsorbate 1 O–O bond opened. Within the slab 2 Si–Si and 2 Si–Ti bonds opened and 1 Si–Ti and 2 Si–Si bonds formed.", "structure_from": "r²SCAN+rVV10 in our DFT code relaxed it, after a search with a learned potential. That search was for the whole adsorbate and met this product on the way, so other products may lie lower, and the barrier to it wasn't calculated. In that functional it lies at -6.66 eV from the clean slab and the free adsorbate.", "series": ["Core levels of the products of the adsorption of oxidants on bare C54-TiSi₂(001), changing the oxidant", "Core levels of the products of the adsorption of H2O2 on bare silicides and aluminides, changing the compound"], "slab": "The slab was cut from the bulk crystal, with 4 atomic layers. The lowest 2 are held at the bulk's places. Here its cell has 32 Ti, 64 Si, 2 O and 2 H in all, on 1.57 nm², which makes 0.64 of the added species per nm². This four-layer slab takes a slight (2×1) distortion, which is calculated and not a measured one. The clean face is metastable, as a rearranged form of a slab of 96 atoms lies about 1.1 eV lower in r²SCAN+rVV10.", "definition": "A binding energy is the energy that takes one electron out of that atom's core shell, with the other electrons relaxed and the nuclei held, as in the main line of an X-ray photoelectron spectrum (XPS). It counts from the Fermi level. For a shift from a gas, the clean face's work function is added. A shift is this line less the other, so that a positive one is a higher binding energy. Its initial-state part is the change in the depth of the shell's Kohn–Sham level without a hole, and its final-state part is the rest, which is negative where the hole is better screened. Satellites, multiplets and vibrations are left out.", "method": "Plane-wave PAW DFT in VASP 6.6.1, in r²SCAN, RPBE and PBEsol, all on that one structure, with a cutoff of 450 eV, real-space projectors, Gaussian smearing of 0.15 eV, a Γ-centred 3×3 mesh, and the Coulomb kernel cut off across the vacuum. The PAW files are Ti_sv, Si_GW, O and H. Each energy is the difference of two self-consistent total energies, with and without the hole (ΔSCF). The hole is spherical and has no spin, and the rest of the core is frozen. The runs have no spin. The electron goes to the Fermi level. Our own classical correction, for a charge and its mirror image with the calculated dipole, takes out the repulsion of the hole's periodic images. Charges are Bader's, from critic2, and count the hole's own. They're only a rough guide to a shift, since a hole makes its atom's basin swell, and the border between two atoms of one element moves easily. So a species' gain of Bader electrons overstates what the hole draws from the slab, most of all where its atom is bonded to the surface. A bond here is a distance within about 0.4 Å of the sum of two covalent radii.", "scale": "The calculation gives only differences, so each functional is made to match one measured line of each element, which no shift depends on: O 1s at 539.9 eV in H2O gas (as given by Ozaki et al., 2016); Ti 2p3/2 at 453.8 eV from the Fermi level in titanium (as given by the X-Ray Data Booklet); Si 2p3/2 at 107.1 eV in SiH4 gas (our estimate from the 107.3 eV that Ozaki et al., 2016 give for Si 2p, which we take for the doublet's centre).", "known_errors": "Our lab check was on faces of metals, clean and with atoms or small molecules. r²SCAN missed 19 measured shifts of the substrate's own top atoms by 0.07 eV on average, or 20% of their mean size (RPBE by 0.06 eV and PBEsol by 0.06 eV), and by 0.1 at most, and had the right sign in 15 of the 15 of 0.2 eV or more. It missed 34 binding energies by 0.20 eV on average, or 0.05% (RPBE by 0.26 eV and PBEsol by 0.27 eV), and by 0.7 at most. In a change of those from one species or surface to another it missed by 0.29 eV, or 23% of the changes' mean size. That met our own marks. It had no case like this one, with such a species on this sort of substrate, so these values' errors may be larger. The scale of Ti is set in a metallic crystal, and carries over to other materials less well. On such scales r²SCAN's binding energies of gases were off from measurements by -0.1 to +0.1 eV for Sn, -1.2 to -0.3 eV for Ti, -1.1 to -0.3 eV for Cr, +0.3 to +0.4 eV for Fe and +0.2 to +0.9 eV for Co (at most 0.3%), and no other element was tested. A distance between such a line and another element's has that error too, and shifts between like compounds should be surer. On the molecules by which we chose the PAW files, r²SCAN's shifts differed on average from those of all-electron PySCF, whose whole core relaxes, by 0.03 eV for O (2%; 8 molecules; 0.05 eV in the final-state part alone), 0.09 eV for Ti (3%; 3 molecules; 0.10 eV in the final-state part alone) and 0.18 eV for Si (7%; 6 molecules; 0.11 eV in the final-state part alone). In tests on Al, Cu or Ru, a line moved by 0.02 eV on average and 0.07 at most with the holes twice as far apart, at the same coverage (6 holes, in PBEsol); by 0.01 eV on average and 0.02 at most with a finer k-mesh (6 holes, in PBEsol); by 0.04 eV on average and 0.14 at most with a cutoff of 600 eV and exact projectors (6 holes, in r²SCAN). At the top of a tall species the holes' distance moved one by 0.11 eV. No thicker slab of a metal was tested. No shift of a surface species from a free molecule was checked against measurements, and such a one also has the error of the face's vacuum level. The lines are for this coverage, and include the field of the species in the other cells. In three PBEsol tests outside metals, a quarter of the coverage moved a line by 0.14 to 0.37 eV, or 14 to 27% of the species' change to the vacuum level. A line also depends on its structure: bonds 0.02 Å shorter moved one molecule's Hf 4f by 0.22 eV.", "substrate": {"about": "Its own lines are of a hole in a supercell of 108 atoms of the bulk crystal, at the slab's calculated lattice. The scales' crystals have lattices of their own, so even a pure metal's line can differ a little from the one that sets its scale.", "binding_energy_eV": {"Ti 2p3/2": {"r²SCAN": 453.35, "RPBE": 453.39, "PBEsol": 453.36}, "Si 2p3/2": {"r²SCAN": 98.97, "RPBE": 99.08, "PBEsol": 99.16}}, "clean_face's_work_function_eV": {"r²SCAN": 3.76, "RPBE": 3.66, "PBEsol": 3.84}, "work_function_with_the_species_in_r²SCAN_eV": 3.75}, "lines": [{"line": "O 1s", "atom": "O1", "which_is": "O in OH, bonded to H, and to Si and Ti of the surface", "atoms_like_it_with_itself": 1, "bond_lengths_ang": {"H": [0.99], "surface Si": [1.73], "surface Ti": [2.17]}, "hydrogen_bonds": ["donated to O, 1.78 Å from the H"], "height_over_the_clean_face's_outermost_heavy_atom_ang": 1.1, "binding_energy_eV": {"r²SCAN": 532.31, "RPBE": 532.2, "PBEsol": 532.32}, "shifts": [{"from": "free H2O2's O bonded to H and O", "eV": {"r²SCAN": -4.8, "RPBE": -4.98, "PBEsol": -4.81}, "initial-state_part_in_r²SCAN_eV": -0.84, "final-state_part_in_r²SCAN_eV": -3.96}], "in_r²SCAN": {"bader_charge_without_and_with_the_hole_e": [-1.49, -0.94], "species'_gain_of_bader_electrons_with_the_hole": 0.35, "correction_for_the_hole's_images_already_included_eV": 0.0}}, {"line": "O 1s", "atom": "O2", "which_is": "O in OH, bonded to H, and to Ti of the surface", "atoms_like_it_with_itself": 1, "bond_lengths_ang": {"H": [0.96], "surface Ti": [1.89]}, "hydrogen_bonds": ["accepted from O, 1.78 Å from the H"], "height_over_the_clean_face's_outermost_heavy_atom_ang": 1.8, "binding_energy_eV": {"r²SCAN": 531.36, "RPBE": 531.29, "PBEsol": 531.42}, "shifts": [{"from": "free H2O2's O bonded to H and O", "eV": {"r²SCAN": -5.75, "RPBE": -5.9, "PBEsol": -5.7}, "initial-state_part_in_r²SCAN_eV": -1.95, "final-state_part_in_r²SCAN_eV": -3.8}], "in_r²SCAN": {"bader_charge_without_and_with_the_hole_e": [-1.33, -0.85], "species'_gain_of_bader_electrons_with_the_hole": 0.38, "correction_for_the_hole's_images_already_included_eV": -0.01}}, {"line": "Ti 2p3/2", "atom": "Ti3", "which_is": "surface Ti bonded to 7 Si, and to O of the species", "atoms_like_it_with_itself": 2, "bond_lengths_ang": {"Si": "2.56 to 2.88", "species O": [2.17]}, "height_over_the_clean_face's_outermost_heavy_atom_ang": 0.0, "binding_energy_eV": {"r²SCAN": 454.05, "RPBE": 454.05, "PBEsol": 454.03}, "shifts": [{"from": "the substrate's own line", "eV": {"r²SCAN": 0.7, "RPBE": 0.66, "PBEsol": 0.67}, "initial-state_part_in_r²SCAN_eV": 1.11, "final-state_part_in_r²SCAN_eV": -0.41}], "in_r²SCAN": {"bader_charge_without_and_with_the_hole_e": [1.35, 0.95], "range_of_the_like_atoms'_initial-state_shifts_from_this_one_eV": [0.0, 0.09], "correction_for_the_hole's_images_already_included_eV": 0.0}}, {"line": "Si 2p3/2", "atom": "Si4", "which_is": "surface Si bonded to 2 Si and 3 Ti, and to O of the species", "atoms_like_it_with_itself": 1, "bond_lengths_ang": {"Si": [2.44, 2.51], "Ti": [2.52, 2.64, 2.83], "species O": [1.73]}, "height_over_the_clean_face's_outermost_heavy_atom_ang": -0.1, "binding_energy_eV": {"r²SCAN": 99.98, "RPBE": 100.01, "PBEsol": 100.09}, "shifts": [{"from": "the substrate's own line", "eV": {"r²SCAN": 1.01, "RPBE": 0.94, "PBEsol": 0.93}, "initial-state_part_in_r²SCAN_eV": 0.93, "final-state_part_in_r²SCAN_eV": 0.08}], "in_r²SCAN": {"bader_charge_without_and_with_the_hole_e": [0.24, -0.27], "correction_for_the_hole's_images_already_included_eV": 0.0}}], "agreement_of_the_functionals": {"shifts_whose_sign_they_agree_on": 4, "shifts_whose_sign_they_disagree_on": 0, "their_mean_span": "0.12 eV, or 4% of the shifts' mean size"}, "clean_face's_top_atoms'_binding_energies_in_r²SCAN_eV": ["Si bonded to 2 Si and 4 Ti, 0.1 Å deep: 99.04", "Ti bonded to 8 Si, 0.1 Å deep: 453.74", "Ti bonded to 10 Si, 2.2 Å deep: 453.35", "Ti bonded to 10 Si, 2.1 Å deep: 453.68", "Si bonded to 2 Si and 5 Ti, 2.2 Å deep: 99.11"], "structure": {"about": "In Å, with z along the outward normal. The atoms with lines are numbered, and the rest of the species and the slab's nearest atoms follow.", "cell_ang": [[12.547, 0.0, 0.0], [-1.763, 12.492, 0.0], [0.0, 0.0, 19.0]], "atoms": ["O1 0.00 0.00 0.00", "O2 -0.44 2.53 0.68", "Ti3 -0.90 -1.63 -1.12", "Si4 1.05 0.62 -1.23", "H -0.99 2.93 1.35", "H -0.42 0.76 0.47", "Ti -0.06 3.21 -1.05", "Si 0.30 1.82 -3.22", "Si 2.71 2.50 -1.20", "Ti 1.28 -0.83 -3.28", "Si -0.50 -2.96 -3.28", "Si -1.32 -0.36 -3.33", "Si -2.82 0.07 -1.56", "Ti 3.61 0.00 -1.27", "Si -3.47 -1.90 -0.40", "Si -2.53 -3.86 -1.19", "Si -0.02 -4.25 -1.12", "Si 1.91 -2.22 -1.24", "Si 3.00 1.30 -3.33", "Ti -3.23 -2.36 -3.21", "Si -2.95 3.71 -1.24"]}, "run_times": ["the ground state of a slab in VASP, in PBEsol and then RPBE and then r²SCAN (100 atoms): 2,444 s on 16 vCPUs (AMD EPYC).", "a core hole of a slab in VASP, in PBEsol and then RPBE and then r²SCAN, 4 runs (100 atoms): 1,867 to 2,743 s each on 16 vCPUs (AMD EPYC, Intel Xeon)."]}